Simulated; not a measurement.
{"formula": "RhIn2", "space_group": "P4/mmm", "property": "vacancy", "of": {"defect": "Rh vacancy", "charge": 0}, "method": {"name": "r²SCAN supercell, relaxed in a fixed cell", "program": "dft", "known_error": "In 25 pure metals the vacancy's energy was 0.3 eV from the measured one on average and up to 1.1 eV off; no alloy or metallic compound was checked, and of magnetic compounds only two oxides, whose O vacancies were 0.3 and 0.9 eV too high."}, "notes": ["It is in a supercell of 48 atoms that repeats every 11.0 Å.", "In the compound the chemical potential of Rh is at most its element's, and wherever it is lower, the vacancy costs less by as much."], "caution": "Some of these results are doubtful; see the notes after them.", "values": {"formation_energy_with_its_atom_put_in_its_element_eV": 1.31, "the_same_with_no_atom_moved_eV": 1.43, "element_as": "fcc Rh (space group Fm-3m)", "change_of_net_moment_muB": 0.0}, "structure": {"cell": {"a": 4.588, "c": 3.008}, "sites": [["Rh", "1a", 0, 0, 0], ["In", "2e", 0, 0.5, 0.5]], "relaxed_in": "r²SCAN", "starting_structure": "a calculated one, made by putting other elements into a structure from the Materials Project or the Crystallography Open Database and relaxing it with the learned potential PET-OMat"}, "ground_state": {"method": "r²SCAN", "program": "dft", "energy_above_hull_meV_per_atom": 17, "magnetic_order": "none"}, "notes_on_the_results": {"notes": ["The energy with no atom moved is rough, since it adds the gain by relaxing as found on the relaxation's coarser k-points.", "Relaxing moves the nearest atoms: 8 In by 0.06 Å inwards; 2 Rh by 0.02 Å inwards.", "The final run's finer k-points lowered the vacancy's energy by 0.10 eV, which is included. A learned potential (PET-OMat) gave DFT its first guess, and found no other low minimum by pushing the atoms around this vacancy.", "The remaining notes are on the crystal's structure and ground state.", "The crystal's relaxation began in space group I4/mcm with 6 atoms in the primitive cell, and ended within 0.03 Å of the higher symmetry of space group P4/mmm."]}, "run_times": {"this_property": ["The learned potential PET-OMat, relaxations of a supercell with a vacancy (47 atoms, 1 defect position): 30 s on 16 vCPUs (AMD EPYC).", "r²SCAN relaxation in a fixed cell, 2 runs (3×3×3 k-mesh): 22 s (47 atoms, 4 steps) and 30 s (48 atoms, 3 steps) on 16 vCPUs (AMD EPYC).", "r²SCAN single point, 4 runs (47 atoms): from 19 s (3×3×3 k-mesh) to 90 s (192 k-points) on 16 vCPUs (AMD EPYC), summing to 3.3 min.", "r²SCAN single point, 2 runs (3 atoms): 6 s (432 k-points) and 14 s (3,072 k-points) on 4 vCPUs (AMD EPYC).", "Together these used 76 vCPU-minutes.", "Its runs, timed or not, include those on the perfect crystal, but not any shared ones behind its element's energy."]}}